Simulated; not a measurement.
{"formula": "Ba2SrGa", "space_group": "Cmcm", "property": "orbital make-up of the electronic states", "method": {"name": "r²SCAN+rVV10, with Löwdin's projections of the states", "program": "our DFT code", "known_error": "In our tests on 61 crystals, our DFT code and VASP agreed within 0.05 eV on a centre and 1 point on a share nine times in ten, but another choice of orbitals often changes a share by 10 to 60% of itself, and typically moves a centre by 0.1 eV, or by 0.3 for an early metal's d and 0.7 for a metal's p."}, "notes": ["Our DFT code projects the states on free atoms' orbitals, made orthogonal by Löwdin's method, and our own script averages over energy, so counts and shares are approximate."], "caution": "The crystal's structure or ground state is in some doubt; see the notes after the results.", "values": {"filled_shells": null, "shares_at_the_fermi_level_percent": null}, "structure": {"cell": {"a": 4.385, "b": 15.247, "c": 11.01}, "sites": [["Ba", "8f", 0, 0.1435, 0.0719], ["Sr", "4c", 0, 0.4214, 0.25], ["Ga", "4c", 0, 0.7622, 0.25]], "relaxed_in": "r²SCAN+rVV10", "starting_structure": "a calculated one from the Alexandria database"}, "ground_state": {"method": "r²SCAN+rVV10", "program": "our DFT code", "energy_above_hull_meV_per_atom": 29, "magnetic_order": "antiferromagnetic"}, "notes_on_the_results": {"notes": ["A run for this analysis departs from the ground state's: the energy differs by over 25 meV per atom. So one of the two isn't converged, or they are in different states. For that reason its figures, which follow, don't count as the crystal's values. Filled states per atom, of the shells that this analysis covers, with their centre, and in brackets their mean energies around the 10% and the 90% mark: Ba 5p, 6.0 electrons at −14.34 eV (−14.64 to −14.13); Ga 4s, 1.7 electrons at −5.54 eV (−5.84 to −3.81); Ga 4p, 3.3 electrons at −0.83 eV (−2.35 to −0.17). Energies are from the Fermi level, and states are counted down to −17 eV. A shell may have gaps between its marks, and a little weight in a distant band can pull either one far out.", "A run for this analysis departs from the ground state's: the energy differs by over 25 meV per atom. So one of the two isn't converged, or they are in different states. For that reason its figures, which follow, don't count as the crystal's values. States at the Fermi level, per eV and per atom of each element: Ba 5d 0.571, Sr 4d 0.487, Ga 4s 0.015 and Ga 4p 0.541. So the states there are 45% Ba 5d, 19% Sr 4d, 1% Ga 4s, 21% Ga 4p and 15% in other orbitals. The d shells of Ba and Sr are wide enough to take in part of their neighbours' states, so their shares can be too high. All the states, of both spins, per eV and atom: 0.640 at the Fermi level. Below it they average 1.246 over 0.3 eV and 0.904 over 1.5 eV, and above it 1.113 and 1.283. Averaged over about 0.1 eV, the curve that gives those means has 1.269 at its own Fermi level, so the figures at the Fermi level depend much on how the states are smeared and sampled. Within 1.5 eV of the Fermi level, and averaged over about 0.1 eV, that density is highest (1.63) at +1.15 eV. It is lowest (0.53) at −1.20 eV.", "The remaining notes are on the crystal's structure and ground state.", "Only some starts reach its moments, and DFT often gives such a metal moments that the real one lacks, so this one's may not be real."]}, "run_times": {"this_property": ["Our DFT code, r²SCAN+rVV10 single point with density of states, 8 runs (16 atoms, 450-point k-mesh for the density of states, spin-polarised): from 5.4 min to 13 min (both of those: 96 k-points) on 16 vCPUs, summing to 67 min.", "Of these, the runs added for the analysis of the shells (methods run: r²SCAN+rVV10) used 8.9 vCPU-hours.", "Of these, the runs added for the analysis of the Fermi level (methods run: r²SCAN+rVV10) used 9.1 vCPU-hours.", "A calculation may also rest on runs that weren't added for it."]}}